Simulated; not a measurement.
{"formula": "PdC6N4H8Cl2", "space_group": "P-1", "property": "spin–orbit splittings at the band edges", "method": {"name": "r²SCAN with spin–orbit coupling", "program": "dft", "known_error": "In our tests on 11 semiconductors with no atom heavier than tellurium, r²SCAN's split-off energies were typically 5% under the measured ones (in Carrier and Wei, arXiv:cond-mat/0403409), while its gaps are usually too narrow, and its spin splittings have had only one test against measurement (Sakano et al., arXiv:1205.3005)."}, "notes": ["The bands, and so the gap, were made self-consistent with spin–orbit coupling, with no atom moved.", "The crystal has an inversion, which with time reversal keeps every level twofold, so no band's spins are split.", "Coordinates of k are in the reciprocal axes of the conventional cell.", "The remaining notes are on the crystal's structure and ground state.", "In a crystal of molecules, the gap in r²SCAN+rVV10 was typically 35 to 45% narrower than by G₀W₀ in our tests."], "caution": "The crystal's structure or ground state is in some doubt; see the notes after the results.", "values": {"r²SCAN_gap_without_the_coupling_eV": 2.3, "r²SCAN_gap_with_the_coupling_eV": 2.25, "valence_top_at": "zone-boundary point k = (0.5, 0, 0)", "conduction_bottom_at": "zone-boundary point k = (0, 0.5, −0.5)", "valence_spin_splitting_meV": 0, "valence_spin_splitting_coefficient_α_eV_Å": 0, "conduction_spin_splitting_meV": 0, "conduction_spin_splitting_coefficient_α_eV_Å": 0}, "structure": {"cell": {"a": 3.798, "b": 7.124, "c": 8.642, "alpha": 93.48, "beta": 101.39, "gamma": 91.6}, "sites": [["Pd", "1a", 0, 0, 0], ["C", "2i", 0.2908, 0.7707, 0.5873], ["C", "2i", 0.388, 0.6131, 0.6692], ["C", "2i", 0.4681, 0.9223, 0.6842], ["N", "2i", 0.3381, 0.1393, 0.1835], ["N", "2i", 0.3916, 0.3273, 0.1948], ["H", "2i", 0.1185, 0.776, 0.4726], ["H", "2i", 0.2694, 0.4031, 0.1048], ["H", "2i", 0.3197, 0.4653, 0.6432], ["H", "2i", 0.4659, 0.0707, 0.6679], ["Cl", "2i", 0.0294, 0.7303, 0.1386]], "relaxed_in": "r²SCAN+rVV10", "starting_structure": "a measured one from the Crystallography Open Database"}, "ground_state": {"method": "r²SCAN+rVV10", "program": "dft", "energy_above_hull_meV_per_atom": 268, "magnetic_order": "none"}, "notes_on_the_results": {"notes": ["Without the coupling, the valence edge at the zone-boundary point k = (0.5, 0, 0) has three levels within 496 meV. With it, the second pair of levels there lies 353 meV lower than the first, and the third 607 meV lower. The closest fit to one threefold level has a split-off energy of 270 meV. That doesn't count as a value, since levels so far apart may be unrelated, and fit by chance.", "Without the coupling, the conduction edge isn't a threefold level that lies clear of the other bands, so it gets no split-off energy.", "The remaining notes are on the crystal's structure and ground state.", "Its volume ends 6% smaller and its cell's a ends 7% shorter than in the measured structure from which it began. The calculation leaves out thermal and zero-point expansion."]}, "run_times": {"this_property": ["r²SCAN single point (21 atoms, 48 k-points): 10 s on 4 vCPUs (AMD EPYC).", "r²SCAN single point (21 atoms, 180 k-points): 13 s on 16 vCPUs (AMD EPYC).", "r²SCAN single point with band energies, 3 runs (21 atoms, 48 k-points): from 4 s (bands at 30 k-points) to 8 s (bands at 38 k-points) on 16 vCPUs (AMD EPYC), summing to 18 s.", "r²SCAN+SOC single point with band energies (21 atoms, 48 k-points, with a search for the band edges over many further k-points): 11 s on 16 vCPUs (AMD EPYC).", "Together these used 12 vCPU-minutes."]}}